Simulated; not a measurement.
{"formula": "Sr2CoGaO5", "space_group": "Cmc2_1", "property": "effective masses", "method": {"name": "r²SCAN+U without spin–orbit coupling or phonons, as the bare bands' conductivity masses, averaged over each edge's carriers at 300 K", "program": "The DFT code and BoltzTraP2 26.3.1"}, "notes": ["A carrier's mass is the harmonic mean over directions.", "The distance to the next band is the least at one k-point, among the states within 0.1 eV of the edge.", "The moments are held in their order, which a real crystal may have lost at 300 K. Another order, even of nearly the same energy, can halve or double a heavy mass.", "Values are capped at 50 mₑ. A heavier mass is only rough, and the interpolation's noise can make it far too light.", "These masses can depend strongly on the U, and with the same U two codes differed by a quarter in one of our tests. Real carriers in such a crystal may hop as small polarons, which are left out.", "The remaining notes are on the crystal's structure and ground state.", "In our tests on oxides, the gap in r²SCAN with a U missed measured ones by 0.5 eV on average, and was about as often too wide as too narrow.", "r²SCAN+U can choose the wrong magnetic order, or give one to a crystal that really has none."], "caution": "Some of these results are doubtful; see the notes after them.", "values": {"electron_mass_mₑ": 25, "electron_masses_by_direction_mₑ": {"along a": 8.7, "along c": "over 50", "along b": "over 50"}, "electron_density_of_states_mass_mₑ": 20, "effective_density_of_conduction_states_at_300_K_per_cm3": 2.2e+21, "distance_to_the_next_conduction_band_of_its_spin_eV": 0.0, "hole_mass_mₑ": 5.5, "hole_masses_by_direction_mₑ": {"along a": 2.0, "along c": 27, "along b": "over 50"}, "hole_density_of_states_mass_mₑ": 7.8, "effective_density_of_valence_states_at_300_K_per_cm3": 5.5e+20, "distance_to_the_next_valence_band_of_its_spin_eV": 0.0}, "structure": {"cell": {"a": 3.242, "b": 14.192, "c": 10.171}, "sites": [["Sr", "4a", 0, 0.1127, 0], ["Sr", "4a", 0, 0.1339, 0.3873], ["Co", "4a", 0, 0.2238, 0.6678], ["Ga", "4a", 0, 0.4414, 0.2322], ["O", "4a", 0, 0.0504, 0.6422], ["O", "4a", 0, 0.2875, 0.0441], ["O", "4a", 0, 0.3153, 0.298], ["O", "4a", 0, 0.349, 0.6859], ["O", "4a", 0, 0.5001, 0.3916]], "relaxed_in": "r²SCAN+U (U = 2.3 eV on Co)", "starting_structure": "a calculated one from the Alexandria database"}, "ground_state": {"method": "r²SCAN+U", "program": "dft", "energy_above_hull_meV_per_atom": 70, "magnetic_order": "antiferromagnetic"}, "notes_on_the_results": {"notes": ["Electrons: 8.66 mₑ along a, 210 along c and 2100 along b, with a harmonic mean of 24.9. Their density-of-states mass, with all bands and valleys, is 20.0 mₑ. At the edge's own wavevector, the next band of its spin lies 0.01 eV higher. Among the states within 0.1 eV of the edge, that vertical distance falls to zero.", "Holes: 2.00 mₑ along a, 27.2 along c and 130 along b, with a harmonic mean of 5.50. Their density-of-states mass, with all bands and valleys, is 7.79 mₑ. At the edge's own wavevector, the next band of its spin lies 0.03 eV lower. Among the states within 0.1 eV of the edge, that vertical distance falls to zero.", "The gap of these bands, 1.87 eV, is well under HSE06's, 3.22, but HSE06 can overstate the gaps of such compounds, so either may be the nearer.", "The magnetic cell is twice as large as the crystal's primitive cell. That folds the bands, so the next band can be the same one, brought from another wavevector."], "on_the_method": {"known_error": "We have no test on magnets or on bands as narrow as its electrons' and holes', whose masses depend strongly on the functional and the U, and whose real carriers often hop as small polarons."}}, "run_times": {"this_property": ["r²SCAN+U single point with band energies, 6 runs (36 atoms, 84 k-points, spin-polarised): from 42 s (bands at 1 k-point) to 16 min (bands at 320 k-points) on 16 vCPUs (AMD EPYC), summing to 30 min.", "BoltzTraP2, band interpolation and Boltzmann transport (36 atoms, 24 bands, 210 irreducible k-points): 5 s on 4 vCPUs (AMD EPYC).", "Together these used 7.9 vCPU-hours."]}}